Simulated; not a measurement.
{"formula": "Ba2V2OSe2F2", "space_group": "I4/mmm", "property": "altermagnetism and spin splitting", "method": {"name": "r²SCAN", "program": "dft", "known_error": "Its classing of a given order agreed with a second analysis for all 137 antiferromagnets in our tests, and r²SCAN overstated the largest splitting by 40% in the one metal that we set against photoemission (Yang et al., arXiv:2405.12575)."}, "notes": ["These values belong to the calculated collinear order, which may well not be the real one, and another order would have others.", "In the calculated order, spins are opposed in all of the V–V pairs at 2.99 Å and in none at 4.22 Å. The real crystal's pattern can be another.", "The remaining notes are on the crystal's structure and ground state.", "r²SCAN can choose the wrong magnetic order, or give one to a crystal that really has none."], "caution": "The crystal's structure or ground state is in some doubt; see the notes after the results.", "values": {"is_altermagnet": true, "largest_spin_moment_within_a_sphere_μB": 2.03, "wave_type": "d", "mean_splitting_in_the_top_1_eV_of_filled_states_eV": 0.378, "mean_splitting_in_the_bottom_1_eV_of_empty_states_eV": 0.16, "largest_splitting_in_those_filled_states_eV": 1.162, "is_clearly_below_other_sorts_of_order": false, "best_other_order_less_best_altermagnet_meV_per_magnetic_atom": 0.0}, "structure": {"cell": {"a": 4.222, "c": 19.277}, "sites": [["Ba", "4e", 0, 0, 0.1686], ["V", "4c", 0, 0.5, 0], ["O", "2a", 0, 0, 0], ["Se", "4e", 0, 0, 0.4113], ["F", "4d", 0, 0.5, 0.25]], "relaxed_in": "r²SCAN", "starting_structure": "a calculated one from the Open Quantum Materials Database"}, "ground_state": {"method": "r²SCAN", "program": "dft", "energy_above_hull_meV_per_atom": 2, "magnetic_order": "antiferromagnetic"}, "notes_on_the_results": {"notes": ["It is an altermagnet, of d-wave type. No translation or inversion takes one spin's atoms to the other's, but a fourfold rotation does. So the two spins' bands are split, with a sign that changes across two surfaces through Γ. Of the orders that were searched, the best that isn't an altermagnet lies within 1 meV per V of it, which is too close to rank. That compares the best order of each sort on the structure and k-points of the search's rougher runs, and so leaves out what each gains by relaxing. The two oppose about the same shares of the near pairs of spins, so a list of orders by those shares may show them as one. An order that alternates from cell to cell is no altermagnet. For each of the 3 distinct ways to double the cell, the one that is most like this order was also run, with no atom moved from this order's own relaxed structure. The lowest of those, which alternates across the (001) planes, lies within 1 meV per V of it, which is too close to rank. The energy that is given for the best other order counts the lowest of the doubled cells too.", "The splittings leave out spin–orbit coupling, and are between each band and the same band of the other spin at its k-point. A mean splitting is over a mesh of 1,009 k-points that is skewed to keep off the planes where symmetry allows no splitting. The largest splitting found in the top 1 eV of the filled states is 1.16 eV, between −1.32 and −0.16 eV from the valence top, at the zone-boundary point k = (0.5, 0, 0.5). Bands are paired in order of energy, which understates a splitting where they cross. Here k is in the reciprocal axes of the conventional cell.", "The remaining notes are on the crystal's structure and ground state.", "Without a U, the gap in r²SCAN of a compound with moments on an open d shell can be several times too narrow."]}, "run_times": {"this_property": ["r²SCAN single point with band energies (9 atoms, 243 k-points, bands at 504 k-points, spin-polarised): 24 s on 16 vCPUs (AMD EPYC).", "r²SCAN single point, 2 runs (spin-polarised): 27 s (9 atoms, 200 k-points) and 30 s (18 atoms, 100 k-points) on 4 vCPUs (AMD EPYC).", "r²SCAN single point, 2 runs (18 atoms, 100 k-points, spin-polarised): 13 to 17 s each on 16 vCPUs (AMD EPYC).", "Together these used 18 vCPU-minutes."]}}